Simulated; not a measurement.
{"formula": "KCeSiS4", "space_group": "P2_1/m", "property": "lattice thermal conductivity", "of": {"temperature_K": 300}, "method": {"name": "the phonons' Boltzmann equation by relaxation times, with three-phonon and isotope scattering but none by spins, and wave-like tunnelling between branches, on forces from r²SCAN+rVV10", "program": "The DFT code and phono3py 4.13, with our own scripts for the force constants", "known_error": "In our tests near 300 K, some in PBEsol, crystals that were too anharmonic for this method or had imaginary modes came out at 0.3 to 4 times the measured value."}, "notes": ["The forces are those of the ferromagnetic state that was calculated, at 0 K. Heat that the spins carry is left out, and so is their scattering of phonons. That scattering would lower the lattice's part, above all where the spins are disordered. In our test at 300 K, MnF₂, MnO and MnTe, and NiO and Fe₂O₃ with a U, came out at 0.7 to 1.4 times their measured conductivities, but Cr₂O₃ at 3.4 times.", "An element's sites are numbered in the order in which the structure lists them.", "The remaining notes are on the crystal's structure and ground state.", "r²SCAN leaves the 4f electron of trivalent Ce at the Fermi level, which can make an insulator a metal. A partly filled 4f shell has several states in r²SCAN, and a calculation can end in one that is up to 0.1 eV per atom above the lowest.", "r²SCAN+rVV10 can choose the wrong magnetic order, or give one to a crystal that really has none."], "caution": "Some of these results are doubtful; see the notes after them.", "structure": {"cell": {"a": 6.53, "b": 6.539, "c": 8.581, "beta": 107.59}, "sites": [["K", "2e", 0.2251, 0.25, 0.4336], ["Ce", "2e", 0.2651, 0.25, 0.9468], ["Si", "2e", 0.7112, 0.25, 0.8116], ["S", "2e", 0.8952, 0.25, 0.064], ["S", "2e", 0.9071, 0.25, 0.6575], ["S", "4f", 0.501, 0.0029, 0.2288]], "relaxed_in": "r²SCAN+rVV10", "starting_structure": "a measured one from the Crystallography Open Database"}, "values": {"conductivity_W_per_m_K": null}, "ground_state": {"method": "r²SCAN+rVV10", "program": "dft", "energy_above_hull_meV_per_atom": 0, "magnetic_order": "ferromagnetic", "kind_of_order_is_decided_in_this_method": false}, "notes_on_the_results": {"notes": ["The conductivity isn't settled, since the fitted force constants give imaginary phonons, among them one of 52i cm⁻¹ at Γ, moving the atoms mostly along b, with 70% of its kinetic energy on S (56% on S1 and 12% on S3) and 27% on Ce, so the crystal is probably unstable at 0 K in this method.", "With the imaginary modes simply left out, phono3py gives 0.65 W/(m K) at 300 K, as a mean over directions, with principal values from 0.50 to 0.78. That is by relaxation times and tunnelling, and without four-phonon scattering. It may be far off, and counts as no value. In our test in DFT, five real crystals with modes of up to 110i cm⁻¹ came out at 0.3 to 1.9 times their measured conductivities.", "Its stability wasn't tested further by a spectrum from frozen waves.", "The remaining notes are on the crystal's structure and ground state.", "The magnetic order is undecided, since the lowest states are too close to rank with confidence.", "Beside the open 4f shell of trivalent Ce, the gap in r²SCAN+rVV10 usually opens at the 4f levels, and one of this size was typically a third of HSE06's in our tests."]}, "run_times": {"this_property": ["Drawing of randomly displaced supercells: 2 s on 4 vCPUs (AMD EPYC).", "r²SCAN+rVV10 single point, 104 runs (spin-polarised): from 35 s (42 atoms, 2×2×2 k-mesh) to 3.5 min (70 atoms, 2×2×2 k-mesh) on 16 vCPUs (AMD EPYC), summing to 2.7 h.", "PBEsol+U single point, 4 runs (14 atoms, spin-polarised): from 11 s (18 k-points, light settings) to 47 s (30 k-points) on 4 vCPUs (AMD EPYC), summing to 1.7 min.", "PBEsol+U single point (14 atoms, 120 k-points, spin-polarised): 22 s on 16 vCPUs (AMD EPYC).", "PBEsol+U search for the lowest filling of the orbitals, 2 runs (14 atoms, 12 k-points, spin-polarised, light settings): 8 to 16 s each on 4 vCPUs (AMD EPYC).", "PBEsol+U relaxation (14 atoms, 30 k-points, spin-polarised, 7 steps): 46 s on 16 vCPUs (AMD EPYC).", "PBEsol+U single point with band energies, 2 runs (14 atoms, 120 k-points, spin-polarised): 26 s (bands at 26 k-points) and 31 s (bands at 76 k-points) on 16 vCPUs (AMD EPYC).", "PBEsol+U DFPT permittivity and Born charges with their ground state (14 atoms, 48 k-points, 192-point k-mesh for the field's response in a reduced basis, 480-point k-mesh for the sum of the electric susceptibility, spin-polarised): 4.0 min on 16 vCPUs (AMD EPYC).", "phono3py, harmonic phonons, after a fit of force constants to given forces (14 atoms, 567 q-points): 93 s on 16 vCPUs (AMD EPYC).", "phono3py, phonon Boltzmann transport by relaxation times with three-phonon scattering, after a fit of force constants to given forces (14 atoms, 567 q-points): 4.3 min on 16 vCPUs (AMD EPYC).", "Together these used 47 vCPU-hours."]}}